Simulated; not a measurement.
{"formula": "NaEuTl2", "space_group": "Fm-3m", "property": "Bader charges", "method": {"name": "r²SCAN, with Bader's analysis of the density", "program": "our DFT code", "known_error": "In our tests on over 100 crystals, our DFT code's and VASP's mean charges of an element differed by 0.01 e in the median, and by about 0.3 e at most, in perchlorates, where our DFT code's match a calculation with all the electrons."}, "notes": ["A Bader charge is not an oxidation state: in a salt it's usually smaller, and in an alloy it also counts how the atoms share the space.", "Our own script averages the atoms' charges, and gives any maximum of the density on a bond between two like atoms of a non-metal or metalloid to those atoms.", "Electrons between the atoms, as in an electride, count as an atom's unless the density has a maximum there.", "The values leave out spin–orbit coupling.", "The remaining notes are on the crystal's structure and ground state.", "r²SCAN puts Eu's filled 4f levels too high, which narrows the gap of a compound of divalent Eu or closes it, and its volume can be 5% too small.", "r²SCAN can choose the wrong magnetic order in a metal."], "caution": "The crystal's structure or ground state is in some doubt; see the notes after the results.", "structure": {"cell": {"a": 7.687}, "sites": [["Na", "4a", 0, 0, 0], ["Eu", "4b", 0.5, 0.5, 0.5], ["Tl", "8c", 0.25, 0.25, 0.25]], "relaxed_in": "r²SCAN", "starting_structure": "a calculated one from the Materials Project"}, "values": {"mean_charges_e": {"Na": 0.78, "Eu": 1.17, "Tl": -0.97}, "mean_basin_volumes_Å3": {"Na": 9.9, "Eu": 23.0, "Tl": 40.3}}, "ground_state": {"method": "r²SCAN", "program": "our DFT code", "energy_above_hull_meV_per_atom": 0, "magnetic_order": "antiferromagnetic"}, "notes_on_the_results": {"notes": ["The remaining notes are on the crystal's structure and ground state.", "In its magnetic order, a distortion strains the crystal by up to 0.6%, which is averaged out in the structure that is given."]}, "run_times": {"this_property": ["Our DFT code, r²SCAN single point with Bader charges (8 atoms, 392 k-points, spin-polarised): 41 s on 4 vCPUs (Intel Xeon)."]}}